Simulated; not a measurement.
{"formula": "V7S8", "space_group": "C2", "property": "orbital make-up of the electronic states", "method": {"name": "r²SCAN, with Löwdin's projections of the states", "program": "our DFT code", "known_error": "In our tests on 61 crystals, our DFT code and VASP agreed within 0.05 eV on a centre and 1 point on a share nine times in ten, but another choice of orbitals often changes a share by 10 to 60% of itself, and typically moves a centre by 0.1 eV, or by 0.3 for an early metal's d and 0.7 for a metal's p."}, "notes": ["Our DFT code projects the states on free atoms' orbitals, made orthogonal by Löwdin's method, and our own script averages over energy, so counts and shares are approximate.", "A shell's centre is the mean energy of the middle 80% of its filled states, over all its element's atoms, and its marks are the means around their 10% and 90% points. Its count includes its share of the bonds, so a formally empty shell has one too.", "Energies are from the Fermi level, and states are counted down to −17 eV. A shell may have gaps between its marks, so its centre is a mean and needn't be a level. Weight in a distant band can pull a mark far out, and the centre too.", "Densities of states are of both spins, and are converged to about 5%, except beside narrow peaks and in dips. Those at the Fermi level are averaged over about 0.1 eV, so beside a steep edge they take in its tail.", "The rest of the states lies in shells that aren't named, such as most elements' outer s, or in no orbital, as between the atoms. Most metals' empty p shells aren't projected on, so their neighbours' counts and shares take in part of that weight.", "The remaining notes are on the crystal's structure and ground state.", "A non-collinear magnetic order, of which none was calculated, may be lower.", "Without a U, r²SCAN can turn an insulating sulfide or selenide with moments into a metal, as r²SCAN did GaV₄S₈ in our tests, though most such metals had no gap in HSE06 either.", "r²SCAN can give a metal moments that are too large, or that the real one lacks, and can choose the wrong order.", "r²SCAN's large moments on V made several metals' volumes over 5% too large in our tests."], "caution": "The crystal's structure or ground state is in some doubt; see the notes after the results.", "structure": {"cell": {"a": 12.116, "b": 6.899, "c": 5.788, "beta": 90.14}, "sites": [["V", "2a", 0, 0, 0], ["V", "2a", 0, 0.4892, 0], ["V", "2b", 0, 0.9896, 0.5], ["V", "4c", 0.2464, 0.7619, 0.5017], ["V", "4c", 0.2498, 0.2622, 0.9974], ["S", "4c", 0.0829, 0.7454, 0.7588], ["S", "4c", 0.0841, 0.2491, 0.7467], ["S", "4c", 0.1648, 0.0123, 0.2518], ["S", "4c", 0.1646, 0.5093, 0.2461]], "relaxed_in": "r²SCAN", "starting_structure": "a calculated one from the Alexandria database"}, "values": {"filled_shells": {"V 3d": {"electrons_per_atom": 3.8, "centre_eV": -1.78, "lower_mark_eV": -5.5, "upper_mark_eV": -0.2}, "S 3p": {"electrons_per_atom": 4.8, "centre_eV": -4.23, "lower_mark_eV": -6.1, "upper_mark_eV": -2.2}}, "states_at_the_fermi_level_per_eV_per_atom": 0.78, "mean_states_per_eV_per_atom_in_ranges_from_the_fermi_level": {"−1.5 to 0 eV": 0.83, "−0.3 to 0 eV": 1.23, "0 to 0.3 eV": 0.4, "0 to 1.5 eV": 0.18}, "shares_at_the_fermi_level_percent": {"V 3d": 82, "S 3p": 16, "the rest": 2}, "states_at_the_fermi_level_per_eV_per_atom_of_its_element": {"V 3d": 1.37, "S 3p": 0.23}}, "ground_state": {"method": "r²SCAN", "program": "our DFT code", "energy_above_hull_meV_per_atom": 23, "magnetic_order": "antiferromagnetic", "kind_of_order_is_decided_in_this_method": false}, "notes_on_the_results": {"notes": ["Within 1.5 eV of the Fermi level the density of states, per eV and atom and averaged over about 0.1 eV, is highest (1.35) at −0.25 eV. It stays above half of that from −1.18 to +0.03 eV. Unaveraged, it is under 0.002, as in a gap or a very light band, from about +0.27 to +1.07 eV.", "The remaining notes are on the crystal's structure and ground state.", "The crystal's relaxation began in space group P-3m1 with 15 atoms in the primitive cell, and didn't keep that symmetry.", "Another structure of this formula, one from the Materials Project in space group C2/m, lies 9 meV per atom below the crystal.", "The magnetic order is undecided, since the lowest states are too close to rank with confidence.", "The ground state's Fermi level lies about 0.3 eV below a gap of about 0.8 eV, with 4 holes between them for every 30 atoms."]}, "run_times": {"this_property": ["Our DFT code, r²SCAN single point with density of states (30 atoms, 90 k-points, 720-point k-mesh for the density of states, spin-polarised): 20 min on 16 vCPUs (Intel Xeon)."]}}